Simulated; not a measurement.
{"material": "amorphous Si₅₃B₃₆Zr₁₁ oxide", "nominal_atomic_percent": {"B": 12.77, "O": 64.54, "Si": 18.79, "Zr": 3.9}, "how_its_cells_were_made": "The learned potential PET-MAD-S 1.6 cooled 6 melts of about 97 atoms (starting temperature 4100 to 4500 K) at 110 to 120 K/ps, with its pressure corrected to DFT's, to 45% of their starting temperature, and then to 300 K in a few ps. VASP, in r²SCAN+rVV10 without spin, then relaxed each glass's atoms and volume at 0 K. Springs kept the hot anions from pairing. So fast a quench leaves more disorder than a real glass has, and the composition may really crystallise or unmix.", "cell": "Number 4 of 6. One cell's values scatter about the glass's.", "atoms_in_the_cell": {"B": 12, "O": 64, "Si": 19, "Zr": 4}, "structure": {"method": "A learned potential's quench, last relaxed in r²SCAN+rVV10 by our DFT code.", "cubic_cell_side_angstrom": 11.331, "positions_angstrom": {"B": [[6.41, 4.44, 8.6], [4.0, 10.24, 0.99], [10.6, 1.42, 10.27], [6.22, 6.82, 4.99], [6.9, 0.6, 3.29], [1.58, 4.71, 1.52], [5.03, 2.15, 6.97], [0.96, 5.36, 5.55], [6.06, 10.43, 11.06], [2.48, 1.5, 5.2], [9.23, 0.78, 3.08], [10.67, 0.38, 8.07]], "O": [[9.03, 2.63, 6.29], [7.5, 4.37, 2.68], [4.44, 1.94, 10.49], [6.62, 7.9, 5.75], [5.13, 6.04, 5.27], [0.09, 4.52, 6.18], [9.57, 0.99, 4.38], [5.3, 10.67, 0.86], [0.08, 7.59, 2.47], [6.0, 11.23, 9.97], [3.55, 11.22, 8.98], [2.07, 8.64, 9.21], [10.79, 2.69, 10.72], [11.11, 10.19, 1.94], [2.83, 6.9, 11.11], [5.51, 10.2, 6.48], [5.03, 3.79, 0.93], [10.86, 0.34, 11.08], [0.41, 4.95, 2.17], [2.3, 0.71, 4.07], [3.67, 1.95, 2.18], [8.13, 7.28, 10.14], [6.89, 9.35, 11.0], [7.61, 0.4, 6.07], [7.0, 8.81, 8.27], [10.06, 1.22, 2.11], [10.1, 4.67, 8.54], [4.95, 3.88, 3.52], [3.5, 9.41, 0.03], [1.15, 5.66, 9.31], [7.01, 6.6, 3.89], [0.95, 8.66, 0.22], [0.46, 11.01, 8.35], [11.1, 6.82, 7.22], [3.25, 10.67, 2.04], [0.66, 6.07, 4.44], [3.33, 6.26, 8.72], [7.28, 3.76, 7.82], [8.9, 5.28, 6.34], [7.83, 6.67, 1.41], [6.13, 3.95, 9.85], [1.3, 1.02, 1.61], [1.52, 4.75, 0.15], [10.12, 0.27, 6.82], [2.72, 2.85, 5.05], [6.68, 1.96, 3.23], [6.07, 11.13, 4.02], [2.23, 5.61, 6.13], [2.42, 0.84, 6.4], [5.2, 1.47, 5.79], [4.57, 3.44, 6.98], [6.96, 3.8, 5.2], [9.7, 8.38, 0.63], [9.54, 5.91, 3.3], [10.12, 1.22, 8.99], [9.89, 5.8, 0.06], [5.49, 7.44, 9.93], [2.74, 4.45, 2.22], [1.99, 8.88, 6.63], [5.42, 1.54, 8.11], [4.68, 7.94, 7.49], [3.56, 4.34, 10.17], [5.88, 5.62, 8.13], [8.05, 0.14, 2.75]], "Si": [[8.05, 3.9, 6.41], [11.12, 6.13, 3.09], [4.05, 3.49, 2.16], [6.9, 8.26, 9.81], [2.35, 8.43, 10.8], [11.12, 8.7, 1.32], [2.62, 0.75, 2.51], [6.0, 8.74, 6.97], [6.58, 3.49, 3.66], [4.79, 0.8, 9.39], [4.85, 6.77, 8.6], [11.19, 0.37, 1.33], [7.98, 5.92, 2.83], [4.82, 3.49, 10.67], [9.07, 1.07, 5.91], [8.88, 7.04, 0.23], [6.09, 0.11, 5.61], [2.52, 5.57, 10.21], [10.36, 5.37, 7.11]], "Zr": [[10.96, 4.6, 10.29], [3.85, 4.46, 5.48], [1.68, 7.27, 7.66], [2.21, 10.6, 7.63]]}}, "density": {"method": "The volume that VASP's r²SCAN+rVV10 gave after the learned potential's quench.", "known_error": "It was 4% from the measured density (root mean square) in 45 oxide glasses and dense films.", "caution": "Some of these results are doubtful; see the notes after them.", "g_per_cm3": 2.34, "notes_on_the_results": {"caution": ["In this cell, 7.4% of the volume lies over 2.2 Å from any atom, where another cell of this glass has 1%. Such holes can put the density, the conductivity and the dielectric constants far under a dense film's."]}}, "thermal_conductivity": {"method": "Calculated by the harmonic theory of Allen and Feldman, in r²SCAN+rVV10 without spin, by our plane-wave PAW DFT code. That relaxed the cell's atoms again at its volume, to 0.003 eV/Å, and found its force constants by perturbation theory, at 500 eV and Γ. They were interpolated to 4×4×4 wavevectors, with the long-ranged forces of the Born charges. A mode's diffusivity sums its couplings to the others by the heat flux, and we gave that sum's delta function a Gaussian's standard deviation of 1.6 meV, which is four spacings of the lower half of the modes. The modes have Bose–Einstein statistics, and the structure is frozen at every temperature. Anharmonicity, the long free paths of sound waves, any electrons' heat and a film's interfaces are left out.", "known_error": "It usually reads low, and it failed its check on films. For about 55 bulk oxide glasses at room temperature, it gave a median 0.8 of the measured value, and 0.65 to 1.1 for eight in ten. About a quarter of those were measured as diffusivities, which we multiplied by our own heat capacities. For 19 oxide and nitride films the median was 0.8 too, but that range was 0.5 to 1.6, and it predicted the changes between one laboratory's films no better than assuming none. In–Zn and In–Ga–Zn oxides read 0.45 to 0.75, and no oxide of Hf or Zr could be checked. Other temperatures are nearly unchecked, and the cold values can be much lower still, as Si₃N₄'s was at 100 K.", "at_300_k_w_per_m_k": 0.675, "along_x_y_and_z_at_300_k_w_per_m_k": [0.645, 0.671, 0.708], "by_temperature_w_per_m_k": {"100 K": 0.353, "150 K": 0.474, "200 K": 0.561, "250 K": 0.625, "300 K": 0.675, "400 K": 0.746, "500 K": 0.794, "600 K": 0.826}}, "dielectric_response": {"method": "Perturbation theory in r²SCAN+rVV10 by our DFT code, on a shifted 2×2×2 mesh, with the ions' part from the harmonic modes at Γ. One soft mode can dominate that part in a cell.", "known_error": "These weren't themselves checked against measurements. In 356 oxide cells both constants were a median 2% above those of a method in VASP, whose static constant erred by about 25% against measured oxides. That one was 1.6 to 1.8 times too high for five of nine films with much La or Zr, and only 0.4 to 0.6 of the four highest measured constants, those of Nb₂O₅, SrTa₂O₆, LaLuO₃ and a bismuth borate.", "electronic_dielectric_constant": 2.3, "static_dielectric_constant": 4.55, "mean_born_charges_e": {"B": 2.34, "O": -1.69, "Si": 3.31, "Zr": 4.29}}, "run_times": ["r²SCAN+rVV10 relaxation, perturbation theory with a field and Allen–Feldman sums in our DFT code (99 atoms): 408 s on 16 vCPUs (AMD EPYC)."]}